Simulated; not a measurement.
{"formula": "BiIn2SnTe4", "space_group": "P2/m", "property": "optical response and colour of a metal", "method": {"name": "r²SCAN+rVV10", "program": "dft", "known_error": "In our tests on 21 metals, its reflectance near 633 nm missed the measured one by 4 percentage points in the median, but by 19 to 28 in copper, TiN and AuAl₂, and in an earlier test by 38 in VN."}, "notes": ["The spectrum is that of independent particles, without local fields or spin–orbit coupling. The free electrons' damping isn't calculated, but taken as 0.1 eV. The transitions between bands are smeared by 0.1 eV, and their lifetimes, which would smooth peaks and dips, are left out.", "A reflectance is a flat surface's at normal incidence, and the colour is that of its mirror reflection in daylight. They and ε are means over polarisations. The film is free-standing and has that mean ε, and the sunlight is AM1.5G. The sphere is far smaller than the wavelength, and a value for a range is a mean over photon energy. The dip is the lowest clear local minimum from 390 to 750 nm, and its place is only rough.", "The lowest plasmon is taken as the first energy at which ε₁ rises through zero with an ε₂ under 2, or under 5 if that zero is sharp. The strongest peak of energy loss can lie far higher. Over 8 eV ε₁ often grazes zero, so the plasmon can be many eV wide, and another zero could have counted. Its energy hasn't been tested against measurement."], "structure": {"cell": {"a": 7.691, "b": 4.461, "c": 7.787, "beta": 109.26}, "sites": [["Bi", "1a", 0, 0, 0], ["In", "1f", 0, 0.5, 0.5], ["In", "1g", 0.5, 0, 0.5], ["Sn", "1e", 0.5, 0.5, 0], ["Te", "2m", 0.2507, 0, 0.7499], ["Te", "2n", 0.2509, 0.5, 0.2507]], "relaxed_in": "r²SCAN+rVV10", "starting_structure": "a calculated one from the Alexandria database"}, "values": {"unscreened_plasma_energy_of_free_electrons_eV": 3.83, "polarisation_of_plasmon_and_onset": "none, as they are those of the mean ε", "lowest_plasmon_eV": 14.16, "interband_onset_eV": null, "reflectance_percent": {"450 nm": 65, "550 nm": 66, "633 nm": 69, "650 nm": 68}, "permittivity_at_633_nm": {"ε1": -11, "ε2": 39}, "dip_in_reflectance": {"wavelength_nm": 510, "reflectance_percent": 62}, "interband_ε2": {"0.5 eV": 27, "0.75 eV": 19, "1 eV": 30, "1.25 eV": 48, "1.5 eV": 48, "2 eV": 36, "3 eV": 17, "5 eV": 2.8}, "plasmonic_quality_−ε1/ε2_at_633_nm": 0.29, "colour_CIELAB": {"L*": 85, "a*": 3, "b*": 1, "C*": 3}, "sunlight_absorbed_by_an_opaque_piece_percent": 36, "daylight_through_a_10_nm_film_percent": 15, "width_of_hyperbolic_range_eV": 0.0, "absorption_of_a_small_sphere_in_water_um2_per_um3": {"400 to 700 nm": 10, "700 to 1350 nm": 2.8}, "mean_interband_ε2_from_800_to_2500_nm": 35}, "ground_state": {"method": "r²SCAN+rVV10", "program": "dft", "energy_above_hull_meV_per_atom": 44, "magnetic_order": "none"}, "notes_on_the_results": {"notes": ["The mean ε₁ first rises through zero at 0.66 eV, but with an ε₂ of 27 that is too damped to count as a plasmon. The lowest zero that is sharp, or has little loss, is the plasmon at 14.16 eV.", "Up to 8 eV, the mean ε₂ of the transitions between bands has local peaks of 52 at 1.4 eV and 5.3 at 6.7 eV. It is already over 1 at 0.3 eV, the lowest energy that is looked at, so no onset is given. A clear window, in which it stays under 1 just above the plasmon, is looked for only where the plasmon lies under 5 eV.", "Between 0.5 and 5 eV, a small sphere of it in water absorbs with its most prominent peak at 4.79 eV, where its cross-section for each volume is 176 μm² per μm³ and ε is −3.1 + 2.7i for the polarisation that absorbs most. The sphere's plasmon needs ε₁ near −3.5 and a small ε₂.", "From 1.49 eV to 1.85 eV, ε₁ is negative for one polarisation and positive for another, and that is the widest of several such stretches. But to count as hyperbolic it has to be larger in size than ε₂ in both, and no such range is 0.05 eV wide. Within that stretch it comes nearest at 1.80 eV, where ε is −4.8 + 40i at 48° from c and 5.2 + 44i at 28° from a."]}, "run_times": {"this_property": ["r²SCAN+rVV10 single point with independent-particle optics (8 atoms, 240 k-points, 120-point k-mesh for the optics, 128 bands, k·p interpolation between the k-points): 50 s on 16 vCPUs (AMD EPYC)."]}}